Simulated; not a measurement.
{"subject": "A step of wet etching: the In–N bond of InCl₂(H₂O)–NH₂, attacked in water by H₂O₂, as an oxidant, with 3 further water molecules", "context": "The cluster is a free molecule that stands for one site of InN, with no lattice to hold it. A metal starts with at most four neighbours here, fewer than it has in many solids, and so may react far more easily than its film. Its levels include its uptake of water, which is taken to be fast, so they aren't like for like with a nonmetal's. It can take up only the case's own few waters, which it shares with any second metal, so it may still have too few. The etchant is met in peroxide baths. Clusters and etchants are crossed systematically, so this needn't be a workable etch, and one step's rate isn't a film's etch rate.", "cluster_smiles": "[OH2]->[In:1]([Cl])([Cl])[NH2:2]", "etchant_smiles": "[OH:3][OH:4]", "numbered_atoms": "1 is the centre, 2 leaves it, and 3 or an atom like it attacks, and parts from 4. Protons on N, O, S and halogens are free to move, so the names are of the starting forms.", "total_charge": 0, "method": {"search": "A learned potential (OrbMol-v2), with a correction for the solvent that we fitted to DFT, searched at random for the complexes, intermediates and saddles, with protons passing directly or by way of the other molecules. It kept only paths on which the named etchant breaks the named bond, though a water may bind the centre too, and which leave the cluster's other bonds whole. So an attack by another of the molecules, on another bond or on a capping group may be faster. Most of that search ran on a quicker network that we taught to copy the potential, which then refined the lowest. A second search tried more of the waters on each metal, and other ways of sharing them and their protons, at the minima and saddles of the likelier paths, and a third did so again at those that then seemed to decide the barrier. DFT converged those that seemed clearly lower, and ωB97M-V chose among them. B3LYP-D4 binds each of a metal's ligands about 10 kJ/mol more weakly than ωB97M-V. That, and its liking for H₃O⁺, were then allowed for in choosing those forms, the paths and the side wells. A further search sought only a 1,2-shift, in which the oxidant's O binds one end of the bond, and the other end moves on to it as the oxidant splits. All structures are closed shells, so no path by way of radicals, or of the solid's own electrons and holes, was searched.", "structures_and_vibrations": "B3LYP-D4 in PySCF, in a C-PCM continuum of water with SMD's radii (but at least 2 Å for metals), then converged the lowest candidates, followed each saddle downhill to both its ends by relaxations in short steps, and gave the vibrations, by differences of its forces. Its basis is def2-SVP on H to F, and def2-TZVP on heavier atoms without the main groups' f functions, with diffuse functions on N, chalcogens and halogens. Every structure, vibration and energy here is from DFT or beyond. ", "energies": "Final energies are single points by PySCF, in the def2-TZVPD basis with density fitting, in SMD's continuum of water at 25 °C, with SMD18's radii for Br and I and at least 2 Å for each metal. Elements past Kr have def2's scalar-relativistic core potentials, and there is no other relativity, no spin–orbit coupling and no counterpoise correction. The second continuum is C-PCM, with 1.2 times the van der Waals radii (1.32 Å for H, and at least 2.4 Å for metals) and no surface tensions. The values in a vacuum are on the same structures. There most ions with two or more negative charges don't bind their last electrons, which only the basis holds in. CCSD(T) is a composite estimate of its basis limit in a vacuum, with ωB97M-V's solvation energy added: Hartree–Fock in quadruple zeta, MP2's correlation extrapolated from triple and quadruple zeta (both by PySCF), and Psi4's DLPNO-CCSD(T) less its local MP2 in triple zeta, with its normal cut-offs, but for a tight one on pairs and looser ones on triples. The bases are jun-cc-pV(n+d)Z for H, B to F and Al to Cl, cc-pwCVnZ for the d block, and aug-cc-pwCVnZ less its highest diffuse shell for the heavier p block, with core potentials from Cu on. The d block's outer cores and the heavier p block's d shells are correlated, and other cores are frozen. On 14 small reactions of ours, the local approximation was 0.014 eV (0.6% of their mean size) from canonical CCSD(T) on average, and at most 0.04 eV (3%), and bound every complex a little too weakly.", "charges_and_bond_orders": "Charges, Wiberg's bond orders (both in intrinsic atomic orbitals) and frontier levels are ωB97M-V's in SMD. Atoms are numbered by their lines in that point's own structure, and angles are in degrees.", "free_energies": "A free energy adds to each method's energy the zero-point and thermal terms of a rigid rotor and harmonic oscillator, with Grimme's free-rotor entropy for soft modes, at 1 mol/L. Each state is the lowest arrangement that was found for it, with no symmetry number or entropy of conformers, so values are for one bond. Changes of conformer and of hydrogen bonds, the moves of protons away from an intermediate's centre or within the reactants' and products' complexes, and a metal's uptake of water are all taken to be fast.", "barriers_and_rates": "The barrier is the largest rise in free energy along the path, from the separate reactants, their complex, or any intermediate that is reached before that rise's top. B3LYP-D4, with estimated thermal terms, judges which minima off the path are so reached. But where such a minimum seemed deep enough to raise the barrier, and its way in lay within about 30 kJ/mol of that top, ωB97M-V at 25 °C settles it for all methods. Every method's barrier is along the path that is lowest by ωB97M-V, which needn't be its own lowest. Rates are Eyring's, with no tunnelling or recrossing. The continuum is that of pure water at 25 °C at every temperature, which is a rough stand-in for a hot or concentrated bath, and its own entropy is counted in the energy. Bringing molecules together costs a gas's entropy here, so a barrier from the separate reactants probably grows too fast with temperature, by roughly 15 kJ/mol in 100 K, and these rates give no reliable activation energy."}, "known_errors": "These calculations missed their check against measurements, in every method. On 31 measured rates of molecules in water, ωB97M-V's barriers are 13 kJ/mol (17%) off on average, which is over a hundredfold in rate. It orders 49 of 53 clearly different pairs of molecules' rates rightly, but its differences are about as far off as the measured ones are large. Against 19 etch rates of Si, Ge and their compounds, each taken as one site's barrier, it's 27 kJ/mol (30%) off, and orders only 16 of 21 clear pairs rightly, so it doesn't predict selectivities. Its 22 activation energies are 30 kJ/mol (51%) too low on average. No molecule tested an oxidation, fluoride's attack on Si, or any bond of Si or Ge but Si–O, and nothing tested HfO₂, ZrO₂, a low-k film or any III–V compound but AlN. For metals, ωB97M-V's barriers are 15 kJ/mol (29%) too low on average for eight exchanges on dissolved Al and Ga. Against nine etch rates of metals' oxides they are 44 (54%) too low, and order only 8 of 14 clear pairs rightly. In our oxidations by peroxides, ωB97M-V is on average 14 kJ/mol (about 12% of the barrier) above CCSD(T) at 100 highest saddles whose O–O is over 1.7 Å, by up to 49, but on average level with it at 292 shorter ones. So a barrier with a long O–O is probably too high, and its choice between two mechanisms with unlike O–O lengths is unreliable. The products' complex is the lowest oxidised form that was found, which may lie further steps beyond the last saddle. In our own tests, three new searches in place of the one, with an earlier and less thorough way of following them up, moved 102 barriers by 4 kJ/mol (6%) on average, 13 of them by over 10, and by at most 26. Converging and vibrating the structures again in a triple-zeta basis on every atom moved 21 smaller cases' barriers by 1.2 kJ/mol (1.4%) on average, and by at most 4. The forces leave out the grid's response. Adding it, on a finer grid, moved 34 structures' free energies by 0.3 kJ/mol on average (0.4% of a typical barrier), and by at most 3.", "separate_reactants": {"about": "The zero of every level is the cluster alone at 1 mol/L, and the etchant together with its waters at 1 mol/L, each in the continuum. The cluster's form has NH₃(In) and OH(In) in place of the named form's NH₂(In) and OH₂(In), since none was found that is clearly lower by ωB97M-V. Its metal has taken up no more water there, so the other levels include any that it then binds.", "cluster": {"centre": "In2", "centre's_charge": 1.39, "centre's_neighbours": [{"atoms": "In2–N1", "group": "NH₃, which leaves", "length_ang": 2.212, "bond_order": 0.4, "charge": -0.82, "hydrogen_bonds_accepted": 0}, {"atoms": "In2–O3", "group": "OH", "length_ang": 2.044, "bond_order": 0.6, "charge": -0.99, "hydrogen_bonds_accepted": 0, "angle_from_the_leaving_atom": 104}, {"atoms": "In2–Cl4", "group": "Cl", "length_ang": 2.409, "bond_order": 0.71, "charge": -0.52, "hydrogen_bonds_accepted": 0, "angle_from_the_leaving_atom": 106}, {"atoms": "In2–Cl5", "group": "Cl", "length_ang": 2.409, "bond_order": 0.71, "charge": -0.53, "hydrogen_bonds_accepted": 0, "angle_from_the_leaving_atom": 106}], "highest_filled_eV": -10.708, "lowest_empty_eV": 0.014}, "etchant_with_its_waters": {"molecules": "H₂O₂ + 3 H₂O", "highest_filled_eV": -10.452}}, "mechanism": "oxidation in several steps", "lowest_path_found": [{"point": "the reactants' complex", "molecules": "InH₈NO₃Cl₂ + H₂O₂ + H₂O", "free_energy_at_25_C_kJ_per_mol": {"ωB97M-V": -8.5, "PBE0-D3(BJ)": -0.8, "r²SCAN-D4": -18.4, "LC-ωPBE-D3(BJ)": -1.3, "ωB97M-V in C-PCM": -21.6}, "energy_without_thermal_terms_by_ωB97M-V_kJ_per_mol": -79.4, "centre": "In2", "centre's_charge": 1.33, "centre's_neighbours": [{"atoms": "In2–N5", "group": "NH₃, which leaves", "length_ang": 2.255, "bond_order": 0.36, "charge": -0.8, "hydrogen_bonds_accepted": 0}, {"atoms": "In2–O1", "group": "OH₂", "length_ang": 2.326, "bond_order": 0.25, "charge": -0.75, "hydrogen_bonds_accepted": 0, "angle_from_the_leaving_atom": 82}, {"atoms": "In2–Cl3", "group": "Cl", "length_ang": 2.484, "bond_order": 0.64, "charge": -0.57, "hydrogen_bonds_accepted": 0, "angle_from_the_leaving_atom": 94}, {"atoms": "In2–Cl4", "group": "Cl", "length_ang": 2.53, "bond_order": 0.57, "charge": -0.58, "hydrogen_bonds_accepted": 1, "angle_from_the_leaving_atom": 90}, {"atoms": "In2–O8", "group": "OH₂", "length_ang": 2.326, "bond_order": 0.24, "charge": -0.74, "hydrogen_bonds_accepted": 0, "angle_from_the_leaving_atom": 84}, {"atoms": "In2–O10", "group": "OH", "length_ang": 2.131, "bond_order": 0.44, "charge": -0.88, "hydrogen_bonds_accepted": 2, "angle_from_the_leaving_atom": 166}]}, {"point": "saddle 1", "what": "Between the two ends of its descents, In2–O6 forms and H20 moves from O6 to O9.", "unstable_mode_per_cm": "931i", "that_mode_mostly_changes": ["O9–H20", "O6–H20"], "free_energy_at_25_C_kJ_per_mol": {"ωB97M-V": 31.8, "PBE0-D3(BJ)": 34.5, "r²SCAN-D4": 15.5, "LC-ωPBE-D3(BJ)": 36.9, "ωB97M-V in C-PCM": 17.9}, "energy_without_thermal_terms_by_ωB97M-V_kJ_per_mol": -25.5, "centre": "In2", "centre's_charge": 1.32, "centre's_neighbours": [{"atoms": "In2–N5", "group": "NH₃, which leaves", "length_ang": 2.255, "bond_order": 0.36, "charge": -0.81, "hydrogen_bonds_accepted": 0}, {"atoms": "In2–Cl3", "group": "Cl", "length_ang": 2.443, "bond_order": 0.68, "charge": -0.55, "hydrogen_bonds_accepted": 0, "angle_from_the_leaving_atom": 99}, {"atoms": "In2–Cl4", "group": "Cl", "length_ang": 2.454, "bond_order": 0.66, "charge": -0.55, "hydrogen_bonds_accepted": 0, "angle_from_the_leaving_atom": 93}, {"atoms": "In2–O6", "group": "OH(O)", "length_ang": 2.532, "bond_order": 0.16, "charge": -0.48, "hydrogen_bonds_accepted": 1, "angle_from_the_leaving_atom": 85}, {"atoms": "In2–O9", "group": "OH", "length_ang": 2.251, "bond_order": 0.29, "charge": -0.82, "hydrogen_bonds_accepted": 2, "angle_from_the_leaving_atom": 88}, {"atoms": "In2–O10", "group": "OH₂", "length_ang": 2.246, "bond_order": 0.31, "charge": -0.75, "hydrogen_bonds_accepted": 0, "angle_from_the_leaving_atom": 166}], "other_changing_bonds": [{"atoms": "O6–H20", "length_ang": 1.214, "bond_order": 0.42}, {"atoms": "O9–H20", "length_ang": 1.215, "bond_order": 0.42}]}, {"point": "intermediate 1", "what": "an intermediate with the bond whole, and a new group other than water on the metal", "molecules": "InH₈NO₄Cl₂ + 2 H₂O", "free_energy_at_25_C_kJ_per_mol": {"ωB97M-V": -8.6, "PBE0-D3(BJ)": -1.0, "r²SCAN-D4": -21.0, "LC-ωPBE-D3(BJ)": -0.5, "ωB97M-V in C-PCM": -17.8}, "energy_without_thermal_terms_by_ωB97M-V_kJ_per_mol": -75.5, "centre": "In2", "centre's_charge": 1.31, "centre's_neighbours": [{"atoms": "In2–N5", "group": "NH₃, which leaves", "length_ang": 2.265, "bond_order": 0.34, "charge": -0.81, "hydrogen_bonds_accepted": 0}, {"atoms": "In2–Cl3", "group": "Cl", "length_ang": 2.498, "bond_order": 0.6, "charge": -0.54, "hydrogen_bonds_accepted": 1, "angle_from_the_leaving_atom": 170}, {"atoms": "In2–Cl4", "group": "Cl", "length_ang": 2.469, "bond_order": 0.65, "charge": -0.56, "hydrogen_bonds_accepted": 0, "angle_from_the_leaving_atom": 93}, {"atoms": "In2–O6", "group": "O(O)", "length_ang": 2.216, "bond_order": 0.36, "charge": -0.55, "hydrogen_bonds_accepted": 2, "angle_from_the_leaving_atom": 81}, {"atoms": "In2–O9", "group": "OH₂", "length_ang": 2.298, "bond_order": 0.27, "charge": -0.74, "hydrogen_bonds_accepted": 0, "angle_from_the_leaving_atom": 90}, {"atoms": "In2–O10", "group": "OH₂", "length_ang": 2.302, "bond_order": 0.26, "charge": -0.74, "hydrogen_bonds_accepted": 0, "angle_from_the_leaving_atom": 84}]}, {"point": "saddle 2", "what": "Between the two ends of its descents, In2–O7 forms, N5–O6 forms, In2–N5 breaks and O6–O7 breaks.", "unstable_mode_per_cm": "420i", "that_mode_mostly_changes": ["N5–O6", "O6–O7"], "free_energy_at_25_C_kJ_per_mol": {"ωB97M-V": 132.7, "PBE0-D3(BJ)": 132.8, "r²SCAN-D4": 80.0, "LC-ωPBE-D3(BJ)": 163.8, "ωB97M-V in C-PCM": 123.3}, "energy_without_thermal_terms_by_ωB97M-V_kJ_per_mol": 70.6, "centre": "In2", "centre's_charge": 1.34, "centre's_neighbours": [{"atoms": "In2–N5", "group": "NH₃, which leaves", "length_ang": 3.437, "bond_order": 0, "charge": -0.73, "hydrogen_bonds_accepted": 0}, {"atoms": "In2–Cl3", "group": "Cl", "length_ang": 2.437, "bond_order": 0.69, "charge": -0.54, "hydrogen_bonds_accepted": 0, "angle_from_the_leaving_atom": 175}, {"atoms": "In2–Cl4", "group": "Cl", "length_ang": 2.436, "bond_order": 0.68, "charge": -0.54, "hydrogen_bonds_accepted": 0, "angle_from_the_leaving_atom": 70}, {"atoms": "In2–O6", "group": "O(O)", "length_ang": 2.17, "bond_order": 0.32, "charge": -0.48, "hydrogen_bonds_accepted": 2, "angle_from_the_leaving_atom": 37}, {"atoms": "In2–O7", "group": "OH(O)", "length_ang": 2.282, "bond_order": 0.24, "charge": -0.63, "hydrogen_bonds_accepted": 0, "angle_from_the_leaving_atom": 83}, {"atoms": "In2–O9", "group": "OH₂", "length_ang": 2.28, "bond_order": 0.28, "charge": -0.74, "hydrogen_bonds_accepted": 0, "angle_from_the_leaving_atom": 93}, {"atoms": "In2–O10", "group": "OH₂", "length_ang": 2.287, "bond_order": 0.28, "charge": -0.74, "hydrogen_bonds_accepted": 0, "angle_from_the_leaving_atom": 87}], "other_changing_bonds": [{"atoms": "N5–O6", "length_ang": 2.134, "bond_order": 0.25}, {"atoms": "O6–O7", "length_ang": 1.757, "bond_order": 0.73}]}, {"point": "the products' complex", "molecules": "InH₈NO₄Cl₂ + 2 H₂O", "free_energy_at_25_C_kJ_per_mol": {"ωB97M-V": -86.4, "PBE0-D3(BJ)": -80.1, "r²SCAN-D4": -94.5, "LC-ωPBE-D3(BJ)": -82.0, "ωB97M-V in C-PCM": -109.2}, "energy_without_thermal_terms_by_ωB97M-V_kJ_per_mol": -157.9, "centre": "In2", "centre's_charge": 1.31, "centre's_neighbours": [{"atoms": "In2–N5", "group": "NH₃(O), which leaves", "length_ang": 3.017, "bond_order": 0, "charge": -0.22, "hydrogen_bonds_accepted": 0}, {"atoms": "In2–Cl3", "group": "Cl", "length_ang": 2.476, "bond_order": 0.63, "charge": -0.57, "hydrogen_bonds_accepted": 0}, {"atoms": "In2–Cl4", "group": "Cl", "length_ang": 2.5, "bond_order": 0.61, "charge": -0.59, "hydrogen_bonds_accepted": 0}, {"atoms": "In2–O6", "group": "O(N)", "length_ang": 2.207, "bond_order": 0.37, "charge": -0.69, "hydrogen_bonds_accepted": 0}, {"atoms": "In2–O7", "group": "OH", "length_ang": 2.149, "bond_order": 0.41, "charge": -0.92, "hydrogen_bonds_accepted": 2}, {"atoms": "In2–O9", "group": "OH₂", "length_ang": 2.345, "bond_order": 0.23, "charge": -0.74, "hydrogen_bonds_accepted": 0}, {"atoms": "In2–O10", "group": "OH₂", "length_ang": 2.283, "bond_order": 0.27, "charge": -0.74, "hydrogen_bonds_accepted": 0}]}], "barrier": {"at_25_C_kJ_per_mol": {"ωB97M-V": 141.3, "PBE0-D3(BJ)": 133.8, "r²SCAN-D4": 101.0, "LC-ωPBE-D3(BJ)": 165.1, "ωB97M-V in C-PCM": 144.9}, "range_over_the_methods_kJ_per_mol": 64.1, "that_range_as_percent_of_ωB97M-V's_barrier": 45, "by_ωB97M-V_it_runs": "from intermediate 1 to saddle 2", "its_parts_by_ωB97M-V_kJ_per_mol": {"energy_in_a_vacuum": 131.1, "the_continuum": 15.0, "zero_point_energy": -6.3, "thermal_enthalpy": -0.6, "minus_T_times_entropy": 2.0}, "the_same_rise_by_the_structures'_B3LYP-D4_kJ_per_mol": 126.0}, "rates": [{"celsius": 25, "barrier_by_ωB97M-V_kJ_per_mol": 141.3, "log10_of_the_rate_per_second_with_1_mol_per_L_of_etchant": {"ωB97M-V": -12.0, "PBE0-D3(BJ)": -10.6, "r²SCAN-D4": -4.9, "LC-ωPBE-D3(BJ)": -16.1, "ωB97M-V in C-PCM": -12.6}}, {"celsius": 80, "barrier_by_ωB97M-V_kJ_per_mol": 143.7, "log10_of_the_rate_per_second_with_1_mol_per_L_of_etchant": {"ωB97M-V": -8.4, "PBE0-D3(BJ)": -8.4, "r²SCAN-D4": -2.1, "LC-ωPBE-D3(BJ)": -13.0, "ωB97M-V in C-PCM": -8.6}}], "net_reaction": {"about": "That bond's reaction with the neutral reagent, between separate molecules in the continuum with no explicit water, each at 1 mol/L but for water, which is pure. The form of [NH2][In](<-[OH2])([Cl])[Cl] that is used has NH₃(In) and OH(In) in place of the named form's NH₂(In) and OH₂(In), since none was found that is clearly lower by ωB97M-V. The form of N[O][In](<-[OH2])([Cl])[Cl] that is used has NH₃(O) and OH(In) in place of the named form's NH₂(O) and OH₂(In), since none was found that is clearly lower by ωB97M-V. The path's own products may differ from these, as by taking up water. Against eight measured equilibria, ωB97M-V's net reactions are 28 kJ/mol (109%) too favourable for the four in which HF replaces a borate's OH, and 6 (47%) off on average for the rest.", "smiles": "OO + [NH2][In](<-[OH2])([Cl])[Cl] >> N[O][In](<-[OH2])([Cl])[Cl] + O", "free_energy_at_25_C_kJ_per_mol": {"ωB97M-V": -68.0, "PBE0-D3(BJ)": -70.2, "r²SCAN-D4": -69.1, "LC-ωPBE-D3(BJ)": -70.3, "CCSD(T)": -70.6, "ωB97M-V in C-PCM": -71.9}, "energy_without_thermal_terms_by_ωB97M-V_kJ_per_mol": -90.6}, "starts_in_the_search": 10462, "series": ["InCl₂(H₂O) bound to an element of group V, in which what changes is the group that leaves", "InCl₂(H₂O)–NH₂ with each etchant"], "structures_ang": {"the separate cluster": ["N 1.409 0.101 0.429", "In -0.734 -0.226 -0.012", "O -1.069 0.912 -1.676", "Cl -1.932 0.441 1.968", "Cl -0.976 -2.603 -0.320", "H 1.717 -0.446 1.240", "H 1.602 1.088 0.631", "H 1.998 -0.170 -0.366", "H -2.014 0.902 -1.893"], "the reactants' complex": ["O 0.836 0.799 1.802", "In 0.313 0.889 -0.463", "Cl -0.071 3.342 -0.387", "Cl 0.116 0.476 -2.951", "N 2.548 1.104 -0.662", "O -1.159 -2.281 -1.861", "O -2.417 -1.821 -1.326", "O 0.791 -1.372 -0.193", "O -1.458 -0.297 2.617", "O -1.666 0.265 0.026", "H 0.056 0.400 2.280", "H 0.989 1.667 2.209", "H 2.966 1.512 0.180", "H 2.802 1.705 -1.452", "H 2.994 0.195 -0.814", "H -1.673 -0.162 1.649", "H -0.931 -1.600 -2.534", "H -2.297 0.982 -0.139", "H 0.714 -1.654 0.733", "H -1.415 -1.256 2.744", "H -2.145 -1.009 -0.769", "H 0.107 -1.885 -0.691"], "saddle 1": ["O 2.118 2.070 0.866", "In -0.639 0.230 -1.081", "Cl -3.008 0.557 -1.581", "Cl 0.634 1.518 -2.737", "N -0.317 -1.705 -2.192", "O 1.417 -0.456 0.228", "O 2.122 -1.524 -0.438", "O -1.751 0.915 2.495", "O -0.815 -0.981 0.807", "O -0.525 1.974 0.330", "H 0.423 2.138 0.593", "H -1.005 1.748 1.171", "H 0.589 -2.096 -1.908", "H -1.038 -2.400 -1.980", "H -0.302 -1.571 -3.206", "H 2.104 1.100 0.679", "H -2.717 0.987 2.477", "H -1.540 0.080 2.008", "H -1.126 -1.891 0.679", "H 0.393 -0.908 0.700", "H 2.631 -1.929 0.286", "H 2.352 2.146 1.804"], "intermediate 1": ["O 0.109 -2.273 1.875", "In 0.901 0.771 -0.094", "Cl 0.746 2.472 1.729", "Cl 2.940 1.652 -1.172", "N 0.773 -0.981 -1.523", "O -0.963 -0.160 0.660", "O -1.694 0.549 1.696", "O -2.484 0.314 -1.483", "O -0.433 2.006 -1.501", "O 2.128 -0.680 1.204", "H -0.432 -1.543 1.460", "H 2.600 -0.267 1.945", "H 0.519 -0.671 -2.465", "H 1.669 -1.471 -1.595", "H 0.072 -1.669 -1.232", "H -1.072 1.260 1.968", "H -2.039 0.025 -0.639", "H -3.344 0.673 -1.217", "H -0.051 2.159 -2.381", "H -1.274 1.484 -1.645", "H 1.494 -1.343 1.605", "H -0.164 -2.307 2.804"], "saddle 2": ["O -0.645 -2.727 -0.823", "In -0.565 0.333 1.351", "Cl -2.227 1.265 2.871", "Cl 1.350 -0.309 2.712", "N 1.990 -0.780 -0.661", "O -0.040 -0.124 -0.705", "O -1.710 0.418 -0.622", "O 1.020 2.195 -1.545", "O -1.557 -1.717 1.462", "O 0.221 2.449 0.981", "H -0.377 -1.777 -0.954", "H -0.453 3.136 1.119", "H 2.593 -0.033 -0.318", "H 2.258 -1.035 -1.611", "H 2.069 -1.591 -0.047", "H -1.622 1.290 -1.045", "H 0.667 1.276 -1.406", "H 0.451 2.592 -2.222", "H -1.330 -2.235 2.251", "H -1.278 -2.261 0.668", "H 0.519 2.532 0.028", "H -1.333 -2.897 -1.484"], "the products' complex": ["O 0.043 2.985 1.143", "In 1.206 -0.864 -0.039", "Cl 3.288 -0.666 -1.366", "Cl 2.074 -2.381 1.749", "N -0.905 -2.732 -1.116", "O 0.424 -2.414 -1.402", "O -0.789 -0.823 0.758", "O -1.807 1.413 -0.048", "O 0.313 0.680 -1.561", "O 1.778 0.973 1.188", "H -0.208 3.261 2.038", "H 1.135 1.745 1.170", "H -0.999 -3.726 -0.859", "H -1.224 -2.128 -0.309", "H -1.507 -2.556 -1.933", "H -0.793 -1.077 1.693", "H -1.565 0.521 0.362", "H -2.754 1.401 -0.246", "H -0.508 1.085 -1.183", "H 0.910 1.421 -1.752", "H 2.645 1.339 0.946", "H -0.758 2.542 0.769"]}, "run_times": ["search by a learned potential (OrbMol-v2) plus a model of solvation, 9 runs (9 to 22 atoms): 28 to 1,361 s each on 16 vCPUs (AMD EPYC, Intel Xeon).", "convergence of saddles, with the descents to their ends, by B3LYP-D4 in C-PCM water, in PySCF, 3 runs (22 atoms): 508 to 630 s each on 8 vCPUs (AMD EPYC).", "relaxation of the lowest candidates by B3LYP-D4 in C-PCM water, in PySCF, 4 runs (22 atoms): 265 to 333 s each on 8 vCPUs (AMD EPYC, Intel Xeon).", "search by a learned potential (OrbMol-v2) plus a model of solvation (22 atoms): 331 s on 32 vCPUs (AMD EPYC).", "vibrations by B3LYP-D4 in C-PCM water, in PySCF, 6 runs (22 atoms): 544 to 921 s each on 16 vCPUs (AMD EPYC, Intel Xeon).", "def2-TZVPD single points in PySCF, in four functionals in SMD water, and in ωB97M-V also in C-PCM and a vacuum, 13 runs (3 to 22 atoms): 18 to 1,085 s each on 4 vCPUs (AMD EPYC, Intel Xeon).", "search by a learned potential (OrbMol-v2) plus a model of solvation, 4 runs (3 to 10 atoms): 10 to 213 s each on 4 vCPUs (AMD EPYC, Intel Xeon).", "relaxation of the lowest candidates by B3LYP-D4 in C-PCM water, in PySCF, 6 runs (3 to 13 atoms): 17 to 205 s each on 4 vCPUs (AMD EPYC, Intel Xeon).", "vibrations by B3LYP-D4 in C-PCM water, in PySCF, 6 runs (3 to 13 atoms): 7 to 317 s each on 4 vCPUs (AMD EPYC, Intel Xeon)."]}